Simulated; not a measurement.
{"material": "amorphous SiO₂/largely crystalline HfO₂ with an oxide layer of 50% C and 50% Sr", "family": "dipole layers between amorphous silica and largely crystalline hafnia", "design": {"dopant": "C", "codopant": "Sr", "share": 50}, "added_cations_1e14_per_cm2": {"C": 3.63, "Sr": 3.63}, "method": "Learned potentials made this structure. NEP89 quenched the two films, and PET-MAD relaxed them, and then, with every mass set to 25 u, melted the middle of the stack at 5000 K, held it at 3200 K for 4.5 ps, cooled it to 1400 K in 9 ps and then to 100 K, and relaxed it. r²SCAN at 500 eV (PAW, Γ point, dipole correction) then relaxed it for up to 12 steps, towards 0.12 eV/Å. Atoms tagged 0 stayed where the potentials put them, and those tagged 2 moved as one body. The undoped stacks' and crystalline oxides' values were calculated beforehand in the DFT code, with the same PAW files. A threshold shift is the vacuum step of a blank, which is the same stack with a layer of HfO₂, less this stack's. In trials with C alone, no chain of bonds joined the silica to the hafnia in 12 of 16 cells. The shift of such a cell is that of two separate faces with the oxide between them, and not of a bonded gate stack. About half of the carbon was free CO₂.", "check_against_measurements": "This method missed its check: for six elements, differences between mean shifts were 0.32 V off, where 0.25 was allowed and predicting no change gives 0.44. That supports a large change's direction, and not its size. The other quantities are unchecked. No measured shift was compared for C. Measured with Sr alone, in other stacks: the most negative of five caps of unknown dose (Kirsch et al., Applied Physics Letters, 2008), whose shifts were 0.25 to 0.6 V in size (Sivasubramani et al., VLSI Symposium 2007).", "limits": "There is no silicon channel, gate metal or fixed charge, and the layer was put at the interface by hand. The potentials have no explicit long-range electrostatics. PET-MAD's energies favour large dipoles more than r²SCAN's do, so it probably exaggerates differences between layers. The slab's free faces can set its gap. The melt's height is fixed by an assumed volume for each oxide, which the added thickness mostly repeats.", "note": "This is one small glass. Its step scatters from glass to glass by 0.6 to 1.2 V, depending on the layer, so only the mean of many is a prediction. A state's shares are as the DFT code divides it among the atoms, and another division would give other shares.", "zero_of_the_shifts": "The blank only adds HfO₂ to HfO₂, which should shift nothing, yet its vacuum step lies 0.26 ± 0.05 V from that of the stack with no layer, for an unknown cause. So the zero of these shifts is unsure by about that much, and those from the blank were mostly more negative than the measured ones.", "threshold_shift_of_all_cells_V": {"mean": -0.908, "standard_error": 0.102, "cells": 125, "mean_from_the_stack_with_no_layer": -0.639}, "r2SCAN": {"vacuum_step_hafnia_less_silica_eV": -0.629, "slab_gap_eV": 4.013, "highest_filled_state_shares": {"O": 0.96, "Si": 0.0, "Hf": 0.04, "C": 0.0, "Sr": 0.0}, "lowest_empty_state_shares": {"O": 0.4, "Si": 0.0, "Hf": 0.59, "C": 0.0, "Sr": 0.0}, "threshold_shift_V": -0.993, "largest_force_left_eV_per_angstrom": 0.372, "dopants": {"C": {"effective_coordination_number": 2.58, "oxygen_bond_angstrom": 1.247, "share_of_its_oxygens_on_Si": 0.09, "share_of_its_oxygens_on_Hf": 0.36}, "Sr": {"effective_coordination_number": 5.45, "oxygen_bond_angstrom": 2.54, "share_of_its_oxygens_on_Si": 0.56, "share_of_its_oxygens_on_Hf": 0.17}}, "Si_O_Si_bridges": 44, "oxygens_on_one_Si": 8, "O_O_bonds": 0}, "structure_from_the_learned_potentials": {"cell_angstrom": [10.5, 10.5, 29.0], "elements": "O Si O Si O O O Si Si Si Si O O O O O O O Si O O O O O O O O Si Si O O O Si Si Si Si O O O O O Si O Si Si O O Si O O O Si Si Si O O Si O O O O O O O O O O Si Si O O Si O O O O Hf O Hf O Hf O O O O O O O Hf O O O O Hf O Hf Hf Hf Hf Hf O O O O O O O O Hf Hf O O O O O O O O Hf Hf O O Hf O Hf O O Hf O Hf O Hf O O Hf O Hf O Hf Hf O Hf O O C O Sr O O O C C O O O O O C O Sr Sr O Sr O", "tags": "11100011011101111000110011011101001011001111000111100000000100000100000112211211111112122112122122112222121111211122211212222222211211212212112211111111111111111111", "positions_angstrom": [[8.414, 4.124, 11.328], [3.446, 0.799, 14.237], [6.735, 2.749, 9.605], [8.991, 2.382, 6.125], [5.299, 9.043, 7.024], [9.316, 6.219, 5.039], [2.098, 0.687, 13.163], [8.645, 0.426, 11.546], [4.609, 7.704, 7.607], [1.655, 4.047, 11.081], [6.285, 0.278, 13.657], [1.575, 9.428, 8.437], [9.418, 9.768, 7.386], [10.196, 0.643, 11.988], [7.077, 5.416, 9.547], [3.04, 4.473, 11.813], [4.133, 5.208, 9.558], [3.86, 3.095, 7.912], [1.38, 1.75, 6.484], [6.755, 5.609, 5.032], [1.182, 2.633, 11.585], [4.549, 7.827, 9.194], [10.026, 8.776, 5.038], [5.055, 3.831, 5.773], [5.544, 5.742, 16.015], [8.474, 0.966, 9.997], [8.08, 2.36, 7.479], [4.386, 5.084, 11.181], [9.496, 5.322, 11.06], [8.922, 6.753, 11.578], [10.437, 7.407, 7.237], [7.458, 0.89, 12.566], [5.292, 5.45, 5.705], [2.692, 6.386, 6.056], [2.285, 0.256, 8.841], [8.342, 5.941, 8.665], [5.728, 4.25, 11.455], [9.678, 5.478, 9.446], [0.071, 2.704, 6.397], [8.96, 0.892, 5.42], [1.87, 4.173, 9.472], [1.291, 1.043, 11.795], [0.498, 5.085, 11.592], [9.691, 8.204, 11.34], [9.948, 10.167, 5.888], [8.339, 5.241, 7.224], [8.464, 3.611, 5.206], [7.522, 1.566, 8.798], [8.459, 9.284, 11.467], [0.493, 8.324, 12.201], [4.828, 1.001, 13.336], [4.161, 2.634, 6.39], [5.199, 0.071, 7.539], [8.218, 5.172, 5.605], [0.951, 0.298, 5.886], [2.693, 2.35, 5.718], [10.4, 7.28, 5.606], [2.547, 5.174, 7.149], [3.906, 0.121, 8.517], [10.174, 8.36, 9.764], [8.208, 7.57, 8.506], [5.4, 6.366, 7.072], [3.919, 6.022, 5.022], [6.625, 0.3, 8.247], [1.715, 1.569, 8.047], [2.059, 0.468, 10.485], [4.995, 1.237, 6.413], [9.597, 8.398, 8.236], [3.162, 4.442, 8.477], [3.12, 7.67, 6.95], [1.366, 6.71, 5.204], [7.001, 4.072, 10.48], [5.503, 6.442, 20.344], [1.898, 9.699, 23.974], [1.899, 6.201, 23.978], [7.464, 8.133, 17.38], [1.442, 4.46, 19.507], [1.896, 2.698, 23.974], [6.716, 1.772, 16.862], [0.485, 6.18, 20.386], [3.019, 2.507, 17.17], [1.729, 8.247, 18.883], [6.647, 4.515, 18.934], [8.238, 6.628, 19.888], [3.283, 10.185, 19.746], [4.303, 4.451, 21.965], [5.71, 9.538, 20.362], [9.553, 4.457, 21.964], [3.049, 7.95, 23.55], [6.965, 0.76, 18.703], [0.155, 9.704, 20.406], [9.556, 7.949, 21.965], [8.962, 8.628, 15.78], [3.046, 0.949, 23.547], [6.824, 0.952, 22.161], [9.949, 7.806, 19.791], [0.463, 9.699, 22.445], [5.714, 6.201, 22.449], [3.579, 7.83, 19.789], [6.691, 7.934, 19.384], [9.55, 0.956, 21.962], [1.578, 4.451, 22.16], [9.589, 9.703, 23.913], [9.587, 2.704, 23.914], [6.032, 3.567, 16.149], [9.591, 6.201, 23.92], [4.75, 1.508, 17.749], [3.158, 3.244, 19.269], [1.51, 10.22, 18.919], [8.273, 4.578, 19.98], [6.828, 4.452, 22.159], [0.646, 2.851, 20.306], [8.582, 2.574, 19.726], [3.074, 5.856, 19.653], [4.299, 0.95, 21.964], [7.15, 6.2, 23.977], [4.34, 9.702, 23.922], [3.457, 8.408, 11.968], [5.026, 0.857, 19.653], [8.295, 0.951, 23.546], [1.942, 0.891, 17.414], [4.34, 6.198, 23.918], [8.299, 7.95, 23.549], [1.583, 7.95, 22.158], [3.046, 4.448, 23.548], [7.147, 2.703, 23.976], [6.83, 7.949, 22.16], [5.71, 2.702, 22.448], [7.149, 9.7, 23.975], [8.727, 0.564, 19.976], [9.799, 4.628, 18.723], [5.711, 9.7, 22.449], [10.069, 0.701, 18.547], [8.246, 9.134, 19.881], [0.46, 2.701, 22.445], [9.684, 8.04, 17.786], [8.297, 4.451, 23.548], [1.574, 0.95, 22.158], [9.972, 2.693, 18.088], [0.462, 6.202, 22.449], [5.515, 2.672, 20.395], [4.746, 4.493, 19.608], [4.305, 7.956, 21.967], [4.337, 2.7, 23.917], [5.355, 4.621, 16.489], [0.972, 4.115, 14.475], [2.16, 7.768, 9.882], [3.416, 9.88, 14.99], [6.618, 0.629, 15.235], [4.638, 6.514, 11.957], [3.716, 7.387, 12.642], [0.818, 5.249, 14.754], [3.25, 2.088, 15.213], [1.281, 3.614, 17.568], [8.57, 2.443, 16.787], [6.152, 9.202, 13.419], [4.382, 4.394, 17.383], [8.713, 8.286, 16.936], [4.86, 8.025, 18.334], [1.306, 8.833, 14.387], [5.357, 8.25, 15.705], [0.66, 6.346, 15.023], [5.967, 8.511, 11.043], [3.349, 7.071, 13.769]]}, "structure_after_r2SCAN": {"cell_angstrom": [10.5, 10.5, 29.0], "elements": "O Si O Si O O O Si Si Si Si O O O O O O O Si O O O O O O O O Si Si O O O Si Si Si Si O O O O O Si O Si Si O O Si O O O Si Si Si O O Si O O O O O O O O O O Si Si O O Si O O O O Hf O Hf O Hf O O O O O O O Hf O O O O Hf O Hf Hf Hf Hf Hf O O O O O O O O Hf Hf O O O O O O O O Hf Hf O O Hf O Hf O O Hf O Hf O Hf O O Hf O Hf O Hf Hf O Hf O O C O Sr O O O C C O O O O O C O Sr Sr O Sr O", "tags": "11100011011101111000110011011101001011001111000111100000000100000100000112211211111112122112122122112222121111211122211212222222211211212212112211111111111111111111", "positions_angstrom": [[8.406, 4.122, 11.344], [3.63, 0.747, 13.876], [6.814, 2.688, 9.637], [8.991, 2.382, 6.125], [5.299, 9.043, 7.024], [9.316, 6.219, 5.039], [2.202, 0.493, 13.004], [8.81, 0.428, 11.339], [4.609, 7.704, 7.607], [1.718, 4.054, 11.079], [6.458, 0.294, 13.232], [1.583, 9.402, 8.312], [9.418, 9.768, 7.386], [10.309, 0.708, 11.854], [7.08, 5.404, 9.558], [3.039, 4.666, 11.8], [4.172, 5.2, 9.517], [3.86, 3.095, 7.912], [1.38, 1.75, 6.484], [6.755, 5.609, 5.032], [1.502, 2.572, 11.538], [4.574, 7.816, 9.184], [10.026, 8.776, 5.038], [5.055, 3.831, 5.773], [6.184, 5.866, 15.106], [8.674, 0.902, 9.775], [8.08, 2.36, 7.479], [4.431, 5.11, 11.137], [9.503, 5.293, 11.062], [8.997, 6.756, 11.575], [10.437, 7.407, 7.237], [7.555, 0.989, 12.172], [5.292, 5.45, 5.705], [2.692, 6.386, 6.056], [2.284, 0.218, 8.761], [8.342, 5.941, 8.665], [5.703, 4.177, 11.415], [9.667, 5.457, 9.444], [0.071, 2.704, 6.397], [8.96, 0.892, 5.42], [1.885, 4.184, 9.468], [1.408, 0.984, 11.697], [0.478, 4.968, 11.595], [9.825, 8.169, 11.319], [9.948, 10.167, 5.888], [8.339, 5.241, 7.224], [8.464, 3.611, 5.206], [7.567, 1.537, 8.77], [8.649, 9.295, 11.39], [0.704, 8.238, 12.065], [4.954, 0.858, 12.895], [4.161, 2.634, 6.39], [5.199, 0.071, 7.539], [8.218, 5.172, 5.605], [0.951, 0.298, 5.886], [2.693, 2.35, 5.718], [10.4, 7.28, 5.606], [2.547, 5.174, 7.149], [3.906, 0.121, 8.517], [10.236, 8.302, 9.719], [8.208, 7.57, 8.506], [5.4, 6.366, 7.072], [3.919, 6.022, 5.022], [6.625, 0.3, 8.247], [1.715, 1.569, 8.047], [2.089, 0.322, 10.395], [4.995, 1.237, 6.413], [9.597, 8.398, 8.236], [3.162, 4.442, 8.477], [3.12, 7.67, 6.95], [1.366, 6.71, 5.204], [7.012, 4.035, 10.489], [6.186, 6.442, 19.434], [2.487, 9.779, 23.034], [2.488, 6.282, 23.038], [7.972, 8.226, 16.521], [2.022, 4.647, 18.657], [2.485, 2.779, 23.034], [7.284, 2.005, 16.18], [1.061, 6.343, 19.447], [3.569, 2.837, 16.4], [2.3, 8.404, 17.764], [7.23, 4.457, 17.911], [8.823, 6.694, 18.88], [3.761, 10.301, 18.826], [4.892, 4.532, 21.024], [6.214, 9.619, 19.441], [10.141, 4.537, 21.023], [3.638, 8.03, 22.61], [7.441, 0.889, 17.921], [0.806, 9.74, 19.474], [10.145, 8.029, 21.025], [9.367, 8.694, 14.825], [3.634, 1.03, 22.607], [7.413, 1.032, 21.221], [10.471, 7.908, 18.831], [1.052, 9.78, 21.504], [6.302, 6.281, 21.509], [4.05, 7.999, 18.881], [7.248, 8.007, 18.534], [10.138, 1.036, 21.022], [2.167, 4.532, 21.22], [10.178, 9.784, 22.972], [10.176, 2.784, 22.974], [6.5, 3.667, 15.222], [10.18, 6.281, 22.98], [5.214, 1.71, 16.961], [3.731, 3.437, 18.469], [1.998, 10.369, 17.978], [8.846, 4.622, 19.014], [7.417, 4.533, 21.218], [1.24, 2.908, 19.315], [9.184, 2.651, 18.868], [3.661, 6.033, 18.794], [4.888, 1.031, 21.024], [7.739, 6.281, 23.037], [4.929, 9.782, 22.982], [3.648, 8.443, 11.946], [5.512, 0.973, 18.806], [8.884, 1.032, 22.606], [2.127, 1.482, 16.793], [4.929, 6.279, 22.978], [8.888, 8.03, 22.608], [2.172, 8.031, 21.218], [3.634, 4.529, 22.608], [7.736, 2.783, 23.035], [7.419, 8.03, 21.22], [6.298, 2.782, 21.508], [7.738, 9.78, 23.035], [9.189, 0.679, 19.092], [10.383, 4.664, 17.814], [6.3, 9.78, 21.509], [10.484, 0.662, 17.648], [8.795, 9.21, 19.014], [1.049, 2.782, 21.505], [10.218, 8.205, 16.8], [8.886, 4.532, 22.608], [2.163, 1.031, 21.218], [10.753, 2.692, 17.242], [1.051, 6.282, 21.508], [6.091, 2.778, 19.486], [5.357, 4.613, 18.714], [4.894, 8.037, 21.027], [4.926, 2.781, 22.976], [5.918, 4.763, 15.577], [0.654, 3.846, 14.237], [2.239, 7.919, 9.972], [3.637, 9.966, 14.845], [6.92, 0.7, 14.74], [4.809, 6.537, 11.853], [3.935, 7.414, 12.579], [0.738, 4.971, 14.499], [3.521, 2.223, 14.518], [1.949, 4.046, 16.709], [9.173, 2.505, 16.055], [6.396, 9.213, 13.005], [4.934, 4.62, 16.487], [9.176, 8.388, 16.009], [5.401, 8.075, 17.514], [1.508, 8.664, 14.318], [5.65, 8.292, 15.14], [0.8, 6.117, 14.71], [6.277, 8.323, 10.793], [3.636, 7.088, 13.73]]}, "run_times": ["melt and quench of 2 cells with the learned potential PET-MAD, 64 runs (164 atoms): 3,120 to 6,365 s each on 4 vCPUs (AMD EPYC, Intel Xeon).", "r²SCAN relaxation, 126 runs (164 atoms): 110 to 1,113 s each on 16 vCPUs (AMD EPYC, Intel Xeon).", "HSE06 single point, 4 runs (164 atoms): 417 to 576 s each on 16 vCPUs (AMD EPYC)."]}